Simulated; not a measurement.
{"formula": "YCo3GeB", "space_group": "P6/mmm", "property": "magnetocrystalline anisotropy and orbital moments", "method": {"name": "r²SCAN with spin–orbit coupling, in the projected form, by second variation, summed by tetrahedra, without the spins' canting", "program": "dft", "known_error": "On 20 ferromagnetic metals in our tests, given their measured structures and orders, it had the measured easy direction for 16 and the anisotropy constant within a factor of two for 10, but another order can reverse its sign. r²SCAN has no unique form for spins that can tilt. On 60 random magnets with small cells, in the DFT code but with smearing, older PAW data and coarser k-meshes, the spin–orbit part in its multicollinear form, which we trust less, differed from the projected form's by a median of 21%, and had the other sign for 6."}, "notes": ["The anisotropy is for 0 K, and includes the dipolar energy. We haven't tested the orbital moments against measurements.", "An element's sites are numbered as they come in the structure.", "The remaining notes are on the crystal's structure and ground state.", "r²SCAN puts the magnetic metals Cr, Fe and Co too low in energy beside many of their compounds, so one that has been made can seem unstable, most of all where that element is among its competing phases."], "caution": "The crystal's structure or ground state is in some doubt; see the notes after the results.", "structure": {"cell": {"a": 5.151, "c": 6.495}, "sites": [["Y", "1a", 0, 0, 0], ["Y", "1b", 0, 0, 0.5], ["Co", "6i", 0.5, 0, 0.2906], ["Ge", "2c", "1/3", "2/3", 0], ["B", "2d", "1/3", "2/3", 0.5]], "relaxed_in": "r²SCAN", "starting_structure": "a calculated one, made by putting other elements into a structure from the Materials Project or the Crystallography Open Database and relaxing it with the learned potential PET-OMat"}, "values": {"anisotropy_constant_MJ_per_m3": -0.02, "anisotropy_energy_meV_per_magnetic_atom": -0.0032, "easy_plane_at_right_angles_to": "c", "direction_is_clear_of_the_k_point_error": false, "orbital_moments_μB": {"spins along c": {"Y2": 0.001, "Co": 0.006}, "spins along a": {"Y2": -0.003, "Co": 0.008}}}, "ground_state": {"method": "r²SCAN", "program": "dft", "energy_above_hull_meV_per_atom": 26, "magnetic_order": "antiferromagnetic", "kind_of_order_is_decided_in_this_method": false}, "notes_on_the_results": {"notes": ["In the calculated order, spins are parallel out to 3.75 Å, and opposed in all of the Co–Co pairs at 3.77 Å and in none at 4.46 Å. The real crystal's pattern can be another.", "Spin–orbit coupling is added to the collinear state by second variation. In r²SCAN the spin moments within atomic spheres are Y2 ±0.06, Co ±0.27 μB.", "The spins come out lying in the plane at right angles to c. Along c they cost 0.0032 meV per magnetic atom more, so K = −0.0203 MJ/m³, to within about 0.0135 from the k-points and how they are summed. K is too near its error, so which direction is easier isn't settled.", "In meV per magnetic atom, the energy along a less that along c is made of −0.0066 from spin–orbit coupling in second variation with smearing, +0.0042 from removing the smearing and −0.0008 from the dipolar fields between the atoms (without a sample's shape). Half the change in each element's spin–orbit energy is Y −0.0023, Co −0.0036, Ge −0.0008, B +0.0000. That splits what two elements cause together equally between them, and would add up to the first part if second order were exact. The shares leave out what removing the smearing adds, so they are at best a rough guide to which element causes the anisotropy.", "Orbital moments are means over a site's atoms, projected on orthogonalised (Löwdin) atomic orbitals, in second variation, and positive where parallel to the atom's spin.", "The dipolar part is summed over the spin density of the run without spin–orbit coupling. It leaves out each atom's field on itself, taking an atom to be all the points that lie nearest to it. With touching spheres as the atoms, it would be −0.0007 meV per magnetic atom, in place of −0.0008.", "In its projected form, r²SCAN sees the spin density only along the direction that is being tested, so a tilt of the spins away from that direction has no exchange field. Symmetry lets the spins cant when they lie along some of these directions. The projected form leaves out the energy of that canting, which can exceed the whole anisotropy, and reverse its sign.", "The finest k-mesh has 1,176 points. The directions' energies are summed on it by tetrahedra, which have no smearing but converge more slowly with the k-mesh. The density, the spin and orbital moments and the elements' shares have a Gaussian smearing of 0.1 eV. The PAW data and the cutoff, of 561 eV, are the defaults of the DFT code.", "The remaining notes are on the crystal's structure and ground state.", "The magnetic order is undecided, since the lowest states are too close to rank with confidence. DFT often gives a metal weak moments that the real one lacks, so this one's may not be real."]}, "run_times": {"this_property": ["r²SCAN single point (24 atoms, 147 k-points, spin-polarised): 28 s on 8 vCPUs (Intel Xeon).", "NumPy and SciPy, dipolar sum over the spin density: 9 s on 8 vCPUs (Intel Xeon).", "r²SCAN single point with force-theorem magnetic anisotropy, continued from the converged state (24 atoms, 147 k-points, 1,176-point k-mesh for the non-self-consistent bands, spin-polarised): 4.0 min on 8 vCPUs (Intel Xeon).", "Together these used 37 vCPU-minutes."]}}